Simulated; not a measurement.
{"material": "VSi2", "structure_type": "C40", "space_group": "P6_222 (180)", "method": "Plane-wave PAW DFT, on a perfect, fully ordered crystal. r²SCAN, PBEsol and RPBE each relaxed it at 0 K within its space group, and searched its primitive cell for a lower electronic or magnetic state. Each keeps its own lattice. The main method is r²SCAN, whose lattice and moments any further method takes, with no such search. Spin–orbit coupling is left out unless it's named. Each film or square line is a flawless single crystal at 295 K, with the bulk's bands, and with walls that are assumed to scatter every electron diffusely. Grain boundaries, liners, surface states and confinement are left out, so the narrowest widths only show that model's limit. It's solved in the relaxation-time approximation, in which each state takes the transport time of the nearest patch of the Fermi surface in the bulk's full Boltzmann solution for scattering by phonons. A mean is over 192 evenly spread orientations, as for long grains in series.", "lab_check": "This model passed its lab check on elemental metals' films. With diffuse faces the main method differed from 16 measured rises in resistivity of thin single-crystal films, of 6 elemental metals and nearly all from one laboratory, by 39% on average (12 too low), where our limit for passing is 50%, and gave about half of the one magnet's. It differed from 12 less certain values by a factor of 1.5 on average. An earlier study of this model missed a stricter limit on more films. Lines are unchecked. No compound has a firm check.", "conventional_cell_by_method": {"r²SCAN": {"a_A": 4.5298, "c_A": 6.3261}, "PBEsol": {"a_A": 4.5224, "c_A": 6.3222}, "RPBE": {"a_A": 4.5919, "c_A": 6.4028}}, "primitive_cell_in_r²SCAN": {"vectors_A": [[4.5298, 0.0, 0.0], [-2.2649, 3.9229, 0.0], [0.0, 0.0, 6.3261]], "fractional_sites": [["V", 0.0, 0.5, 0.1667], ["V", 0.5, 0.5, 0.8333], ["V", 0.5, 0.0, 0.5], ["Si", 0.8373, 0.6746, 0.5], ["Si", 0.1627, 0.8373, 0.8333], ["Si", 0.6746, 0.8373, 0.1667], ["Si", 0.1627, 0.3254, 0.5], ["Si", 0.8373, 0.1627, 0.8333], ["Si", 0.3254, 0.1627, 0.1667]]}, "largest_difference_from_a_fuller_solution_on_the_Cartesian_axes_at_5_to_20_nm_percent": {"r²SCAN": 0.7, "PBEsol": 0.5, "RPBE": 0.5}, "widths_nm": [2, 3, 4, 5, 7, 10, 15, 20, 30, 50], "mean_resistivity_uohm_cm": {"r²SCAN": {"bulk": 57.4, "film": [105.0, 89.8, 81.9, 77.0, 71.3, 67.0, 63.6, 62.0, 60.4, 59.1], "line": [151.0, 120.0, 104.0, 94.9, 84.0, 75.8, 69.5, 66.4, 63.3, 60.9]}, "PBEsol": {"bulk": 51.1, "film": [94.6, 80.8, 73.5, 69.0, 63.8, 59.8, 56.8, 55.3, 53.8, 52.7], "line": [137.0, 109.0, 94.4, 85.7, 75.6, 68.0, 62.2, 59.3, 56.5, 54.3]}, "RPBE": {"bulk": 56.9, "film": [103.0, 88.6, 80.8, 76.0, 70.4, 66.2, 62.9, 61.3, 59.8, 58.6], "line": [149.0, 118.0, 103.0, 93.7, 83.0, 74.9, 68.7, 65.6, 62.6, 60.3]}}, "least_and_most_of_the_orientations_tried_in_r²SCAN_uohm_cm": {"film": {"5 nm": [41.9, 89.1], "10 nm": [37.4, 78.7], "20 nm": [35.3, 73.8]}, "line": {"5 nm": [50.9, 104.0], "10 nm": [41.5, 86.4], "20 nm": [37.3, 77.8]}}, "by_top_face_in_r²SCAN_uohm_cm": {"(0001), with the current along [11-20]": {"film": {"5 nm": 83.0, "10 nm": 76.6, "20 nm": 73.1}, "line": {"5 nm": 99.9, "10 nm": 84.7, "20 nm": 76.9}}, "(0001), with the current at right angles to [11-20]": {"film": {"5 nm": 83.0, "10 nm": 76.6, "20 nm": 73.1}, "line": {"5 nm": 103.0, "10 nm": 85.9, "20 nm": 77.5}}, "(10-10), with the current along [-12-10]": {"film": {"5 nm": 85.5, "10 nm": 77.3, "20 nm": 73.2}, "line": {"5 nm": 99.9, "10 nm": 84.7, "20 nm": 77.0}}, "(10-10), with the current at right angles to [-12-10]": {"film": {"5 nm": 41.9, "10 nm": 37.4, "20 nm": 35.3}, "line": {"5 nm": 50.9, "10 nm": 41.5, "20 nm": 37.3}}, "(11-20), with the current along [0001]": {"film": {"5 nm": 42.3, "10 nm": 37.5, "20 nm": 35.4}, "line": {"5 nm": 50.9, "10 nm": 41.5, "20 nm": 37.3}}, "(11-20), with the current at right angles to [0001]": {"film": {"5 nm": 89.0, "10 nm": 78.6, "20 nm": 73.8}, "line": {"5 nm": 103.0, "10 nm": 85.9, "20 nm": 77.5}}, "(10-11), with the current along [-12-10]": {"film": {"5 nm": 87.5, "10 nm": 78.2, "20 nm": 73.7}, "line": {"5 nm": 101.0, "10 nm": 85.5, "20 nm": 77.5}}, "(10-11), with the current at right angles to [-12-10]": {"film": {"5 nm": 69.6, "10 nm": 56.0, "20 nm": 49.3}, "line": {"5 nm": 80.3, "10 nm": 61.2, "20 nm": 51.8}}}, "mean_resistivity_of_a_10_nm_line": {"range_across_methods_as_percent_of_their_mean": 11.0, "over_copper's_in_the_same_functional": {"r²SCAN": 9.34, "PBEsol": 8.48, "RPBE": 8.63}}, "mean_resistivity_of_a_5_nm_line": {"range_across_methods_as_percent_of_their_mean": 10.0, "over_copper's_in_the_same_functional": {"r²SCAN": 6.54, "PBEsol": 5.97, "RPBE": 6.07}}, "run_times": ["r²SCAN relaxation of the crystal, with a search for lower electronic states, in the DFT code (9 atoms): 85 s on 16 vCPUs (AMD EPYC).", "PBEsol relaxation of the crystal, with a search for lower electronic states, in the DFT code (9 atoms): 28 s on 32 vCPUs (AMD EPYC).", "RPBE relaxation of the crystal, with a search for lower electronic states, in the DFT code (9 atoms): 44 s on 32 vCPUs (AMD EPYC).", "r²SCAN phonons and phonon-limited resistivity, in the DFT code (9 atoms): 1,168 s on 32 vCPUs (Intel Xeon).", "PBEsol phonons and phonon-limited resistivity, in the DFT code (9 atoms): 613 s on 32 vCPUs (AMD EPYC).", "RPBE phonons and phonon-limited resistivity, in the DFT code (9 atoms): 660 s on 32 vCPUs (AMD EPYC)."]}